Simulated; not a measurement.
{"formula": "Ir2AgB2", "space_group": "I4/mmm", "property": "optical response and colour of a metal", "method": {"name": "r²SCAN", "program": "dft", "known_error": "In our tests on 21 metals, its reflectance near 633 nm missed the measured one by 4 percentage points in the median, but by 19 to 28 in copper, TiN and AuAl₂, and in an earlier test by 38 in VN."}, "notes": ["The spectrum is that of independent particles, without local fields or spin–orbit coupling. The free electrons' damping isn't calculated, but taken as 0.1 eV. The transitions between bands are smeared by 0.1 eV, and their lifetimes, which would smooth peaks and dips, are left out.", "A reflectance is a flat surface's at normal incidence, and the colour is that of its mirror reflection in daylight. They and ε are means over polarisations. The film is free-standing and has that mean ε, and the sunlight is AM1.5G. The sphere is far smaller than the wavelength, and a value for a range is a mean over photon energy.", "r²SCAN puts the filled d bands of Ag too high, so any transitions from them begin too low, in a true metal by some tenths of an eV.", "The lowest plasmon is taken as the first energy at which ε₁ rises through zero with an ε₂ under 2, or under 5 if that zero is sharp. The strongest peak of energy loss can lie far higher. Over 8 eV ε₁ often grazes zero, so the plasmon can be many eV wide, and another zero could have counted. Its energy hasn't been tested against measurement."], "structure": {"cell": {"a": 2.927, "c": 14.096}, "sites": [["Ir", "4e", 0, 0, 0.3581], ["Ag", "2a", 0, 0, 0], ["B", "4d", 0, 0.5, 0.25]], "relaxed_in": "r²SCAN", "starting_structure": "a calculated one from the Alexandria database"}, "values": {"unscreened_plasma_energy_of_free_electrons_eV": 5.03, "least_unscreened_plasma_energy_over_polarisations_eV": 1.63, "polarisation_of_plasmon_and_onset": "across c", "lowest_plasmon_eV": 18.37, "interband_onset_eV": null, "reflectance_percent": {"450 nm": 60, "550 nm": 56, "633 nm": 59, "650 nm": 59}, "permittivity_at_633_nm": {"ε1": 6.7, "ε2": 29}, "interband_ε2": {"0.5 eV": 20, "0.75 eV": 10, "1 eV": 18, "1.25 eV": 22, "1.5 eV": 23, "2 eV": 28, "3 eV": 15, "5 eV": 8.0}, "colour_CIELAB": {"L*": 81, "a*": 2, "b*": -2, "C*": 2}, "sunlight_absorbed_by_an_opaque_piece_percent": 41, "daylight_through_a_10_nm_film_percent": 16, "width_of_hyperbolic_range_eV": 0.52, "absorption_of_a_small_sphere_in_water_um2_per_um3": {"400 to 700 nm": 12, "700 to 1350 nm": 4.4}, "mean_interband_ε2_from_800_to_2500_nm": 18}, "ground_state": {"method": "r²SCAN", "program": "dft", "energy_above_hull_meV_per_atom": 102, "magnetic_order": "none"}, "notes_on_the_results": {"notes": ["The free electrons' plasma energy is 5.03 eV (6.0 across c and 1.6 along c). The plasmon is given for light polarised across c, where the crystal conducts best. That polarisation's ε₁ first rises through zero at 1.23 eV, but with an ε₂ of 24 that is too damped to count as a plasmon. The lowest zero that is sharp, or has little loss, is the plasmon at 18.37 eV.", "Up to 8 eV, the mean ε₂ of the transitions between bands has a local peak of 29 at 1.9 eV. For light polarised across c, the ε₂ of the transitions between bands is already over 1 at 0.3 eV, the lowest energy that is looked at, so no onset is given. A clear window, in which it stays under 1 just above the plasmon, is looked for only where the plasmon lies under 5 eV.", "At 633 nm, by axis, ε is −3.3 + 26i across c and 27 + 34i along c. Depending on the polarisation, it reflects 60% across c and 58% along c, a contrast of 2 points.", "Between 0.5 and 5 eV, a small sphere of it in water absorbs with its most prominent peak at 4.45 eV, where its cross-section for each volume is 63 μm² per μm³ and ε is −1.7 + 5.7i for the polarisation that absorbs most. The sphere's plasmon needs ε₁ near −3.5 and a small ε₂.", "From 0.36 eV to 0.88 eV the crystal is hyperbolic: ε₁ is negative for one polarisation and positive for another, and in both larger in size than ε₂. The loss matters least at 0.64 eV, where ε is −68 + 28i across c and 31 + 8.4i along c. Its lower end is set by the positive ε₁, and just beyond it ε is 14 + 15i along c. Its upper end is set by the negative ε₁, and just beyond it ε is −17 + 18i across c."]}, "run_times": {"this_property": ["r²SCAN single point with independent-particle optics (5 atoms, 1,125 k-points, 62 bands, k·p interpolation between the k-points): 53 s on 4 vCPUs (Intel Xeon)."]}}